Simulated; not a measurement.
{"formula": "Tm2O3", "space_group": "Ia-3", "property": "elastic stiffness", "method": {"name": "r²SCAN, from the stresses under strains of about 1% with the atoms relaxed, at 0 K", "program": "our DFT code", "known_error": "In our tests of r²SCAN on semiconductors and insulators without moments, the bulk modulus was typically 6% from the measured one (167 crystals), and the shear modulus 4%, mostly too high (57)."}, "notes": ["The constants are the independent ones, in Voigt's notation.", "The first three moduli are a polycrystal's, as Hill's means of Reuss's and Voigt's bounds, and they give the sound speeds and the Debye temperature. The hydrostatic bulk modulus is a single crystal's, in the limit of zero pressure. The minimum conductivity is Cahill's estimate of what vibrations alone would carry in the same solid fully disordered, at high temperature, and isn't the crystal's.", "An elastically stable crystal can still have unstable vibrations.", "With 4f held in the core, any softening from those electrons' order or their response to a strain is left out. In our tests on 19 such crystals of trivalent lanthanides, eight of them elements, the bulk modulus was typically 4% from the measured one.", "The remaining notes are on the crystal's structure and ground state.", "Tm is calculated as trivalent, with its 4f electrons held in the core, so their moment and levels are left out. Its PAW file is pslibrary's, regenerated with an added f projector that was set by agreement with VASP.", "Tm's empty 4f level may really lie below the conduction band, and narrow the gap.", "The gap in r²SCAN is usually too narrow, unless a real 4f level lies inside it."], "caution": "The crystal's structure or ground state is in some doubt; see the notes after the results.", "values": {"bulk_modulus_GPa": 166, "shear_modulus_GPa": 75.0, "young_modulus_GPa": 196, "poisson_ratio": 0.3, "elastically_stable": true, "elastic_constants_GPa": {"C11": 250, "C12": 124, "C44": 84.2}, "density_g_per_cm3": 9.15, "hydrostatic_bulk_modulus_GPa": 166, "bulk_modulus_bounds_GPa": [166, 166], "shear_modulus_bounds_GPa": [74.3, 75.7], "universal_anisotropy_index": 0.1, "bulk_over_shear_modulus": 2.21, "young_moduli_along_x_y_z_GPa": [168, 168, 168], "linear_compressibilities_along_x_y_z_per_TPa": [2.01, 2.01, 2.01], "longitudinal_sound_speed_km_per_s": 5.39, "transverse_sound_speed_km_per_s": 2.86, "mean_sound_speed_km_per_s": 3.2, "debye_temperature_K": 395, "minimum_lattice_thermal_conductivity_W_per_m_K": 1.1}, "measured": ["The measured bulk modulus is 149 GPa, from the equation of state (quoted by Ibáñez et al., Inorganic Chemistry, 2020).", "The measured isotropic shear modulus is 69.4 GPa, on a polycrystal (quoted on the web site ucl.ac.uk).", "The measured isotropic Young's modulus is 185 GPa, extrapolated to zero porosity, at 0 °C, from a fit to published data, on polycrystals (assessed by Munro, Journal of Research of the National Institute of Standards and Technology, 2004).", "The measured hardness is 7.8 GPa, a Vickers hardness, by indentation, on a sintered ceramic (Zhu et al., Ceramics International, 2021).", "A bulk modulus that is fitted to volumes under pressure depends on how fast the fit lets it rise with pressure, and can be off by several per cent. At room temperature it also tends to lie below its value at 0 K.", "Crystals usually soften as they warm, so a modulus that is measured at room temperature tends to lie below the true one at 0 K.", "A hardness depends on the load, and on the sample's defects and grain size.", "Measured: Debye temperature 365.6 K (Mn2O3 type, polycrystal, 293 K, from elastic constants, 96% dense).", "Measured: Poisson's ratio 0.292 (293 K).", "Measured: Poisson's ratio 0.292 (Mn2O3 type, polycrystal, 293 K, 96% dense, resonance).", "Measured: Young's modulus 185 GPa (polycrystal, compiled measured moduli).", "Measured: bulk modulus 130 GPa (293 K).", "Measured: bulk modulus 149 GPa (cubic C-type, powder, high-pressure XRD).", "Measured: bulk modulus 130.14 GPa (Mn2O3 type, polycrystal, 293 K, adiabatic, 96% dense, resonance).", "Measured: density 8.9 g/cm³.", "Measured: longitudinal speed of sound 5.008 km/s (Mn2O3 type, polycrystal, 293 K, 96% dense, resonance).", "Measured: mean speed of sound 3.03 km/s (polycrystal, 96% dense).", "Measured: shear modulus 69.39 GPa (sonic resonance).", "Measured: transverse speed of sound 2.715 km/s (Mn2O3 type, polycrystal, 293 K, 96% dense, resonance)."], "structure": {"cell": {"a": 10.385}, "sites": [["Tm", "8a", 0, 0, 0], ["Tm", "24d", 0.2833, 0, 0.25], ["O", "48e", 0.0979, 0.1412, 0.6299]], "relaxed_in": "r²SCAN", "starting_structure": "a measured one from the Crystallography Open Database"}, "ground_state": {"method": "r²SCAN", "program": "our DFT code", "energy_above_hull_meV_per_atom": 0, "magnetic_order_without_4f_moments": "none"}, "notes_on_the_results": {"notes": ["The remaining notes are on the crystal's structure and ground state.", "Learned potentials relaxed some other structures of this formula and put them higher, and DFT didn't calculate them, so one may still be lower."]}, "run_times": {"this_property": ["Our DFT code, r²SCAN relaxation in a fixed cell for the elastic constants, 3 runs (40 atoms, 32 k-points): from 17 s (2 steps) to 44 s (4 steps) on 16 vCPUs (AMD EPYC), summing to 94 s."]}}